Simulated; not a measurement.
{"formula": "NaGe3P3", "space_group": "Pmc2_1", "property": "an insulator's gap by self-consistent GW, with excitons in the screening", "method": {"name": "QSGW with the vertex, starting from the crystal as relaxed in r²SCAN", "program": "VASP 6.6.1; our DFT code", "as_run": ["QSGW with the vertex, by VASP on top of our DFT code's G₀W₀, on the structure that r²SCAN relaxed in our DFT code, without spin–orbit coupling or phonons. Starting from HSE06, the levels and orbitals are iterated in both G and the screening, first plainly and then with the attraction between electrons and holes in the screening."], "by_quantity": ["band gap, least direct gap: QSGW with the vertex"], "in_general": "Quasiparticle self-consistent GW, with a vertex that adds the attraction between electrons and holes to its screening, and so removes most of plain QSGW's excess. A like method missed measured gaps by 0.3 eV on average over 101 crystals (Großmann and colleagues, 2025). Spin–orbit coupling and phonons, which both narrow gaps, are left out. Our DFT code calculates the first step and VASP the further cycles. Our own scripts extrapolate the first step in plane waves and k-points, add the cycles' change, corrected for their coarse mesh, and interpolate onto denser bands.", "caveats": ["The vertex's step is from 4 k-points, with 64 filled bands and 39 empty ones. The numerical error is about ±0.20 eV, its largest part from the vertex's bands and cycles."]}, "notes": ["QSGW with the vertex, by VASP on top of our DFT code's G₀W₀, on the structure that r²SCAN relaxed in our DFT code, without spin–orbit coupling or phonons. Starting from HSE06, the levels and orbitals are iterated in both G and the screening, first plainly and then with the attraction between electrons and holes in the screening.", "The attraction between electrons and holes makes the electrons screen more strongly, and that is what narrows the gap."], "values": {"band_gap_by_QSGW_with_the_vertex_in_eV": 2.1, "least_direct_gap_by_QSGW_with_the_vertex_in_eV": 2.35}, "structure": {"cell": {"a": 3.63, "b": 8.412, "c": 10.444}, "sites": [["Na", "2a", 0, 0.1345, 0], ["Ge", "2a", 0, 0.2053, 0.2854], ["Ge", "2a", 0, 0.502, 0.8508], ["Ge", "2b", 0.5, 0.317, 0.5853], ["P", "2a", 0, 0.2725, 0.7209], ["P", "2b", 0.5, 0.129, 0.4226], ["P", "2b", 0.5, 0.434, 0.9875]], "relaxed_in": "r²SCAN", "starting_structure": "a measured one from the Crystallography Open Database"}, "notes_on_the_results": {"notes": ["Band gap by QSGW with the vertex: 2.10 eV, indirect, from the zone-boundary point k = (0, 0, 0.5) to the zone-boundary point k = (0.5, 0, 0). The least direct gap is 2.35 eV, at the zone-boundary point k = (0, 0, 0.5). Here k is in the reciprocal axes of the conventional cell.", "Between the two edge states HSE06 gives a gap of 1.81 eV, one step of GW from it gives 2.18, QSGW gives 2.27 and QSGW with the vertex gives 2.10."], "on_the_method": {"uncertainty_of_the_calculation": {"band gap": "0.2 eV"}}}, "run_times": {"this_calculation": ["Our DFT code, G₀W₀@HSE06 quasiparticle energies with their ground state, 2 runs (14 atoms, 790 bands, 100 eV screening cutoff): 93 s (20 k-points) and 3.7 min (32 k-points) on 16 vCPUs (Intel Xeon).", "Our DFT code, G₀W₀@r²SCAN quasiparticle energies with their ground state, 3 runs (14 atoms, 3 k-points): from 73 s (790 bands, 100 eV screening cutoff) to 5.6 min (1,601 bands, 165 eV screening cutoff) on 4 vCPUs (Intel Xeon), summing to 9.2 min.", "Our DFT code, G₀W₀@r²SCAN quasiparticle energies with their ground state (14 atoms, 3 k-points, 3,101 bands, 260 eV screening cutoff): 3.4 min on 16 vCPUs (Intel Xeon).", "Our DFT code, r²SCAN single point with band energies, 2 runs (14 atoms, 32 k-points): 7 s (bands at 1 k-point) and 44 s (bands at 14 k-points) on 4 vCPUs."]}}